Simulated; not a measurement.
{"formula": "BaAl2Si2O8", "space_group": "P-3", "property": "band gap", "method": {"name": "HSE06, without phonons or spin–orbit coupling, but for the values that name the coupling", "program": "dft"}, "values": {"band_gap_eV": 6.71, "gap_type": "indirect", "valence_top_at": "A", "conduction_bottom_at": "Γ", "least_direct_gap_eV": 6.88, "least_direct_gap_at": "Γ", "band_gap_with_spin_orbit_eV": 6.7}, "structure": {"cell": {"a": 5.299, "c": 7.822}, "sites": [["Ba", "1a", 0, 0, 0], ["Al", "2d", "1/3", "2/3", 0.2951], ["Si", "2d", "1/3", "2/3", 0.7158], ["O", "2d", "1/3", "2/3", 0.5128], ["O", "6g", 0.0112, 0.4387, 0.7925]], "relaxed_in": "r²SCAN", "starting_structure": "a calculated one from the Materials Project"}, "ground_state": {"method": "r²SCAN", "program": "dft", "energy_above_hull_meV_per_atom": 0, "band_gap_eV": 5.58, "magnetic_order": "none"}, "notes_on_the_results": {"notes": ["The gap with spin–orbit coupling is HSE06's, less the 0.01 eV that the coupling takes from the gap in r²SCAN on this structure."], "on_the_method": {"known_error": "In our tests on 19 crystals other than halides to which it gave over 6 eV, HSE06 missed the measured gap, mostly an edge of absorption, by 0.65 eV on average, and was usually too narrow."}}, "run_times": {"this_property": ["HSE06 single point (13 atoms, 24 k-points): 14 s on 16 vCPUs (AMD EPYC).", "r²SCAN+SOC single point with band energies (13 atoms, 48 k-points, with a search for the band edges): 97 s on 16 vCPUs (AMD EPYC).", "Together these used 30 vCPU-minutes.", "Of these, the runs added for a study of the band edges with spin–orbit coupling used 26 vCPU-minutes."]}}